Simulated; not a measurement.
{"series": "SiClI* → SiI* + Cl*, on the clean faces of conductors", "what_changes": "the face", "about": "These values are gathered from the members' own records, and the series may have further members that aren't given here. A pair of members is compared in the methods that have both. The methods disagree on it if two put it in opposite orders, each by more than any stated margin, and it's otherwise too close to tell if one is within that margin. Signs are counted likewise. A percentage is null where the mean size is within the margin. Agreement between methods doesn't show that they're right.", "quantities": [{"quantity": "the reaction's energy, in eV"}, {"quantity": "the barrier, as the rise from the reactants to the highest of them, the top and the products, in eV", "methods_and_checks": ["Plane-wave PAW DFT. rev-vdW-DF2 made the structures and vibrations, from starts that learned potentials proposed, and r²SCAN+rVV10, optB88-vdW and RPBE are single points on those structures. optB88-vdW is close kin to rev-vdW-DF2, so their agreement shows little, and RPBE has no dispersion, so it binds large fragments too weakly. A star marks what is adsorbed. Each fragment is alone in its cell on a clean face, where a film that grows is crowded and rough. Energies are electronic, with no zero-point energy unless they say so. Against 15 barriers of small molecules on Ru, Rh, Ir and NiAl, derived from measurements (three are those of functionals that match molecular beams, one of them RPBE), the mean absolute error was 0.41 eV (46% of the mean size) in rev-vdW-DF2, 0.50 (55%) in r²SCAN+rVV10, 0.35 (39%) in optB88-vdW and 0.16 (18%) in RPBE. On average rev-vdW-DF2 put the 7 from the gas 0.56 eV (77%) too low, the 5 splittings on the surface 0.29 eV (31%) too low and the 3 recombinations 0.28 eV (22%) too high. In rev-vdW-DF2, 29 differences between them of over 0.2 eV (0.87 on average) were 58% off, and 86% had the right sign. So rev-vdW-DF2 missed our pass mark (0.2 eV and 25%, with differences under 50% off and 85% right in sign). RPBE met it. Trends between faces are barely tested. No measured case had a halogen, a precursor or a large ligand, or was on Mo or a silicide."], "members": [{"member": "C49-TiSi₂(021)", "note": "On a rigid slab the saddle has no imaginary mode, so its lowest one is left out of the rates. The top moves an atom of the slab by 1.22 Å, so it doesn't simply lie on the face as that was cut.", "rev-vdW-DF2": 0.21, "r²SCAN+rVV10": 0.26, "optB88-vdW": 0.21, "RPBE": 0.43}, {"member": "C54-TiSi₂(111)", "note": "In DFT a rough band between a minimum of the reactants and one of the products showed no saddle above both, so the top is the highest minimum on it.", "rev-vdW-DF2": 0.49, "r²SCAN+rVV10": 0.6, "optB88-vdW": 0.53, "RPBE": 0.7}, {"member": "C54-TiSi₂(131)", "note": "In DFT a rough band between a minimum of the reactants and one of the products showed no saddle above both, so the top is the highest minimum on it.", "rev-vdW-DF2": 0.0, "r²SCAN+rVV10": 0.0, "optB88-vdW": 0.0, "RPBE": 0.0}, {"member": "CoSi(100)", "rev-vdW-DF2": 0.25, "r²SCAN+rVV10": 0.28, "optB88-vdW": 0.24, "RPBE": 0.22}, {"member": "CoSi₂(110)", "rev-vdW-DF2": 0.4, "r²SCAN+rVV10": 0.58, "optB88-vdW": 0.44, "RPBE": 0.49}, {"member": "CoSi₂(111)", "rev-vdW-DF2": 0.66, "r²SCAN+rVV10": 0.75, "optB88-vdW": 0.67, "RPBE": 0.69}, {"member": "CsCl-type RuSi(110)", "rev-vdW-DF2": 0.53, "r²SCAN+rVV10": 0.57, "optB88-vdW": 0.56, "RPBE": 0.6}, {"member": "HfSi(210)", "rev-vdW-DF2": 0.11, "optB88-vdW": 0.08, "RPBE": 0.12}, {"member": "IrSi(011)", "r²SCAN+rVV10": 0.49, "RPBE": 0.36}, {"member": "MnP-type RhSi(011)", "rev-vdW-DF2": 0.36, "optB88-vdW": 0.35, "RPBE": 0.28}, {"member": "Mo₃Si(110)", "rev-vdW-DF2": 0.53, "r²SCAN+rVV10": 0.61, "optB88-vdW": 0.51, "RPBE": 0.53}, {"member": "Mo₅Si₃(110)", "rev-vdW-DF2": 0.75, "r²SCAN+rVV10": 0.84, "optB88-vdW": 0.77, "RPBE": 0.82}, {"member": "NbSi₂(10-12)", "note": "SiI* has a pose 0.26 eV lower in rev-vdW-DF2 that counts as broken, though its Si–I distance is only 3.29 Å, so its energy depends on where a bond is taken to end.", "rev-vdW-DF2": 0.35, "optB88-vdW": 0.36}, {"member": "NiSi(010)", "rev-vdW-DF2": 0.61, "r²SCAN+rVV10": 0.74, "optB88-vdW": 0.62, "RPBE": 0.61}, {"member": "NiSi(111)", "note": "On the lowest proposed path DFT found no saddle, and its start relaxed straight to the products. Further bonds part past its top. SiClI* moves an atom of the slab by 0.89 Å, so it doesn't simply lie on the face as that was cut. ", "r²SCAN+rVV10": 0.26, "optB88-vdW": 0.19, "RPBE": 0.26}, {"member": "NiSi₂(111)", "rev-vdW-DF2": 0.2, "r²SCAN+rVV10": 0.22, "optB88-vdW": 0.22, "RPBE": 0.2}, {"member": "PtSi(011)", "rev-vdW-DF2": 0.36, "r²SCAN+rVV10": 0.27, "optB88-vdW": 0.4, "RPBE": 0.29}, {"member": "ScSi(010)", "note": "The saddle's mode hardly changes the reacting Cl–Si distance, so it's mainly another motion, such as a turn, a slide or an approach to the slab.", "rev-vdW-DF2": 0.02, "r²SCAN+rVV10": 0.02, "optB88-vdW": 0.02, "RPBE": 0.04}, {"member": "TaSi₂(10-12)", "r²SCAN+rVV10": 0.44, "optB88-vdW": 0.36, "RPBE": 0.41}, {"member": "TiSi(210)", "rev-vdW-DF2": 0.2, "r²SCAN+rVV10": 0.26, "RPBE": 0.21}, {"member": "Ti₅Si₃(0001)", "note": "On the lowest proposed path DFT found no saddle, and its products relaxed straight back to the reactants. The path may rise further, so the barrier is a lower bound for it. SiClI* has no spin in r²SCAN+rVV10, which would make the slab a stronger magnet. Its energy includes rev-vdW-DF2's change with spin less the clean slab's, of -0.01 eV. SiClI* had the program's warning on its electronic state: unconfirmed state. Cl* has no spin in r²SCAN+rVV10, which would make the slab a stronger magnet. Its energy includes rev-vdW-DF2's change with spin less the clean slab's, of -0.03 eV. Cl* had the program's warning on its electronic state: unconfirmed state. SiI* has no spin in r²SCAN+rVV10, which would make the slab a stronger magnet. Its energy includes rev-vdW-DF2's change with spin less the clean slab's, of -0.01 eV. SiI* had the program's warning on its electronic state: unconfirmed state. The top has no spin in r²SCAN+rVV10, which would make the slab a stronger magnet. Its energy includes rev-vdW-DF2's change with spin less the clean slab's, of -0.01 eV. The top had the program's warning on its electronic state: unconfirmed state.", "rev-vdW-DF2": 0.24, "r²SCAN+rVV10": 0.29, "optB88-vdW": 0.22, "RPBE": 0.24}, {"member": "ZrSi₂(021)", "note": "The saddle's mode hardly changes the reacting Cl–Si distance, so it's mainly another motion, such as a turn, a slide or an approach to the slab.", "rev-vdW-DF2": 0.22, "r²SCAN+rVV10": 0.33, "optB88-vdW": 0.25, "RPBE": 0.28}, {"member": "hexagonal MoSi₂(10-11)", "note": "SiClI* moves an atom of the slab by 0.87 Å, so it doesn't simply lie on the face as that was cut.", "rev-vdW-DF2": 0.27, "r²SCAN+rVV10": 0.36, "RPBE": 0.24}, {"member": "tetragonal MoSi₂(110)", "r²SCAN+rVV10": 0.4, "optB88-vdW": 0.43, "RPBE": 0.34}, {"member": "tetragonal MoSi₂(112)", "note": "SiI* moves distant atoms of the slab by up to 0.43 Å, so its energy may include a change of the face itself.", "rev-vdW-DF2": 0.28, "r²SCAN+rVV10": 0.37, "optB88-vdW": 0.31, "RPBE": 0.29}, {"member": "tetragonal WSi₂(112)", "rev-vdW-DF2": 0.29, "r²SCAN+rVV10": 0.36, "optB88-vdW": 0.32, "RPBE": 0.31}, {"member": "δ-Ni₂Si(100)", "note": "SiI* is 0.16 eV higher in rev-vdW-DF2 in the lowest pose found with no bond past the usual limit.", "rev-vdW-DF2": 0.71, "r²SCAN+rVV10": 0.74, "optB88-vdW": 0.7, "RPBE": 0.67}]}]}